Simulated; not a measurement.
{"formula": "Ba2CuGe2Si", "space_group": "Fmmm", "property": "plasma frequency and Fermi velocity", "method": {"name": "r²SCAN", "program": "The DFT code and BoltzTraP2 26.3.1", "known_error": "In our tests on 28 metals, its plasma frequencies missed the measured ones by 13% in the median and were mostly too high, most of all in the magnets Fe and FeSn, at 1.7 and 2.6 times the measured."}, "notes": ["BoltzTraP2 interpolated the bands from 832 irreducible k-points. The sums over the Fermi surface are at 300 K, without spin–orbit coupling. The plasma frequency is Drude's, unscreened. All electrons are taken to have one mean free path λ, which isn't calculated. Correlations that make electrons heavier are left out."], "caution": "Some of these results are doubtful; see the notes after them.", "structure": {"cell": {"a": 8.505, "b": 10.029, "c": 14.743}, "sites": [["Ba", "8f", 0.25, 0.25, 0.25], ["Ba", "8h", 0, 0.2442, 0], ["Cu", "8i", 0, 0, 0.3282], ["Ge", "16n", 0.2466, 0, 0.4142], ["Si", "8i", 0, 0, 0.1677]], "relaxed_in": "r²SCAN", "starting_structure": "a calculated one from the Open Quantum Materials Database"}, "values": {"plasma_frequency_eV": 1.1, "rms_fermi_velocity_1e5_m_per_s": 2.84, "resistivity_times_mean_free_path_1e-16_ohm_m2": 121, "lowest_plasma_frequency_eV": 0.98, "highest_plasma_frequency_eV": 1.26, "resistivity_times_mean_free_path_along_best_axis_1e-16_ohm_m2": 100, "resistivity_times_mean_free_path_along_worst_axis_1e-16_ohm_m2": 142}, "ground_state": {"method": "r²SCAN", "program": "dft", "energy_above_hull_meV_per_atom": 3, "magnetic_order": "none"}, "notes_on_the_results": {"notes": ["The plasma frequency is 1.26 eV along a, 1.03 along b and 0.98 along c, with a root mean square of 1.10. On their own k-mesh, these sums have 0.15 states per eV and atom at the Fermi level.", "The resistivity times λ is 100 × 10⁻¹⁶ Ω m² along a, 130 along c and 142 along b, with a harmonic mean of 121.", "In this method it has few carriers, whose number rests on a slight overlap of the bands, so these figures are only rough."]}, "run_times": {"this_property": ["r²SCAN single point with band energies, 7 runs (12 atoms, 144 k-points): from 13 s (bands at 48 k-points) to 36 s (bands at 832 k-points) on 16 vCPUs (AMD EPYC), summing to 2.7 min.", "BoltzTraP2, band interpolation and Boltzmann transport, 4 runs (12 atoms, 6 bands): from 3 s (48 irreducible k-points) to 5 s (832 irreducible k-points) on 4 vCPUs (AMD EPYC), summing to 14 s.", "Together these used 44 vCPU-minutes."]}}